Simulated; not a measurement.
{"formula": "Ca3Ti2O7", "space_group": "Imm2", "property": "infrared spectrum", "method": {"name": "r²SCAN, from the harmonic vibrations at Γ and the Born charges", "program": "dft", "known_error": "In our tests of r²SCAN on 200 measured infrared and Raman lines of 41 crystals, half of the frequencies were within 1.6% and nine in ten within 7%, soft ones worst, but no intensity was compared with a measurement."}, "notes": ["By symmetry, the optical modes are 5A2, seen in Raman spectra alone; and 11A1 + 6B1 + 11B2, seen in both Raman and infrared spectra.", "Only a few kinds of bond are examined in naming a mode's motion, so it may also stretch others.", "The lines are at their harmonic, transverse frequencies. Stability away from Γ wasn't calculated. Intensities are areas, averaged over directions and for a mole of the formula as it's written. A relative one has the largest as 100, and is null where symmetry forbids the line. Brackets give the direction of the field that is absorbed. Only the main shares of the kinetic energy are given.", "The remaining notes are on the crystal's structure and ground state.", "The gap in r²SCAN is typically 20 to 30% too narrow, by our tests."], "caution": "Some of these results are doubtful; see the notes after them.", "values": {"infrared_active_lines": 28, "strongest_line_cm-1": 329, "its_intensity_km_per_mol": 2943, "total_intensity_km_per_mol": 19172, "highest_polar_longitudinal_frequency_cm-1": 825, "lines": [{"frequency_cm-1": 87, "symmetry": "A2", "relative_intensity": null, "raman_active": true, "kinetic_energy": "Ca 60%, Ti 26%"}, {"frequency_cm-1": 93, "symmetry": "B2 (∥ b)", "relative_intensity": 0, "raman_active": true, "kinetic_energy": "Ca 60%, Ti 21%, O 18%"}, {"frequency_cm-1": 94, "symmetry": "B1 (∥ a)", "relative_intensity": 95, "raman_active": true, "kinetic_energy": "O 60%, Ca 40%"}, {"frequency_cm-1": 101, "symmetry": "B1 (∥ a)", "relative_intensity": 6, "raman_active": true, "kinetic_energy": "Ca 89%"}, {"frequency_cm-1": 103, "symmetry": "A1 (∥ c)", "relative_intensity": 17, "raman_active": true, "kinetic_energy": "Ca 74%, O 25%"}, {"frequency_cm-1": 123, "symmetry": "A1 (∥ c)", "relative_intensity": 46, "raman_active": true, "kinetic_energy": "Ca 67%, O 32%"}, {"frequency_cm-1": 147, "symmetry": "A2", "relative_intensity": null, "raman_active": true, "kinetic_energy": "O 69%, Ca 19%"}, {"frequency_cm-1": 147, "symmetry": "B2 (∥ b)", "relative_intensity": 0, "raman_active": true, "kinetic_energy": "O 56%, Ca 31%"}, {"frequency_cm-1": 194, "symmetry": "B2 (∥ b)", "relative_intensity": 20, "raman_active": true, "kinetic_energy": "Ca 67%, O 23%"}, {"frequency_cm-1": 204, "symmetry": "B1 (∥ a)", "relative_intensity": 0, "raman_active": true, "kinetic_energy": "O 78%, Ca 17%"}, {"frequency_cm-1": 210, "symmetry": "A1 (∥ c)", "relative_intensity": 4, "raman_active": true, "kinetic_energy": "O 89%"}, {"frequency_cm-1": 220, "symmetry": "A2", "relative_intensity": null, "raman_active": true, "kinetic_energy": "Ti 49%, O 48%"}, {"frequency_cm-1": 230, "symmetry": "B2 (∥ b)", "relative_intensity": 13, "raman_active": true, "kinetic_energy": "O 63%, Ca 31%"}, {"frequency_cm-1": 232, "symmetry": "B1 (∥ a)", "relative_intensity": 64, "raman_active": true, "kinetic_energy": "Ti 64%, O 19%, Ca 17%"}, {"frequency_cm-1": 235, "symmetry": "A1 (∥ c)", "relative_intensity": 4, "raman_active": true, "kinetic_energy": "Ti 50%, O 47%"}, {"frequency_cm-1": 259, "symmetry": "A1 (∥ c)", "relative_intensity": 2, "raman_active": true, "kinetic_energy": "O 91%"}, {"frequency_cm-1": 264, "symmetry": "A2", "relative_intensity": null, "raman_active": true, "kinetic_energy": "O 71%, Ca 19%"}, {"frequency_cm-1": 265, "symmetry": "B2 (∥ b)", "relative_intensity": 0, "raman_active": true, "kinetic_energy": "O 88%"}, {"frequency_cm-1": 270, "symmetry": "B2 (∥ b)", "relative_intensity": 22, "raman_active": true, "kinetic_energy": "O 51%, Ca 34%, Ti 16%"}, {"frequency_cm-1": 272, "symmetry": "A1 (∥ c)", "relative_intensity": 21, "raman_active": true, "kinetic_energy": "Ca 51%, Ti 27%, O 22%"}, {"frequency_cm-1": 292, "symmetry": "B2 (∥ b)", "relative_intensity": 2, "raman_active": true, "kinetic_energy": "O 49%, Ti 34%, Ca 17%"}, {"frequency_cm-1": 293, "symmetry": "A1 (∥ c)", "relative_intensity": 21, "raman_active": true, "kinetic_energy": "Ca 44%, O 34%, Ti 22%"}, {"frequency_cm-1": 294, "symmetry": "B1 (∥ a)", "relative_intensity": 4, "raman_active": true, "kinetic_energy": "O 99%"}, {"frequency_cm-1": 305, "symmetry": "A1 (∥ c)", "relative_intensity": 25, "raman_active": true, "kinetic_energy": "O 80%"}, {"frequency_cm-1": 329, "symmetry": "B2 (∥ b)", "relative_intensity": 100, "raman_active": true, "kinetic_energy": "Ti 63%, O 30%", "motion": "stretches Ti–O"}, {"frequency_cm-1": 501, "symmetry": "A1 (∥ c)", "relative_intensity": 0, "raman_active": true, "kinetic_energy": "O 72%, Ti 26%"}, {"frequency_cm-1": 543, "symmetry": "B2 (∥ b)", "relative_intensity": 48, "raman_active": true, "kinetic_energy": "O 97%", "motion": "stretches Ti–O"}, {"frequency_cm-1": 588, "symmetry": "A2", "relative_intensity": null, "raman_active": true, "kinetic_energy": "O 99%", "motion": "stretches Ti–O"}, {"frequency_cm-1": 600, "symmetry": "B1 (∥ a)", "relative_intensity": 67, "raman_active": true, "kinetic_energy": "O 99%", "motion": "stretches Ti–O"}, {"frequency_cm-1": 611, "symmetry": "B2 (∥ b)", "relative_intensity": 0, "raman_active": true, "kinetic_energy": "O 97%", "motion": "stretches Ti–O"}, {"frequency_cm-1": 620, "symmetry": "A1 (∥ c)", "relative_intensity": 71, "raman_active": true, "kinetic_energy": "O 97%", "motion": "stretches Ti–O"}, {"frequency_cm-1": 680, "symmetry": "A1 (∥ c)", "relative_intensity": 0, "raman_active": true, "kinetic_energy": "O 79%, Ti 20%", "motion": "stretches Ti–O"}, {"frequency_cm-1": 746, "symmetry": "B2 (∥ b)", "relative_intensity": 0, "raman_active": true, "kinetic_energy": "O 95%", "motion": "stretches Ti–O"}]}, "structure": {"cell": {"a": 3.84, "b": 19.425, "c": 3.882}, "sites": [["Ca", "2a", 0, 0, 0], ["Ca", "4d", 0, 0.1851, 0.0416], ["Ti", "4d", 0, 0.3991, 0.0499], ["O", "2b", 0, 0.5, 0.0966], ["O", "4d", 0, 0.0986, 0.5791], ["O", "4d", 0, 0.3004, 0.0902], ["O", "4d", 0, 0.4007, 0.5739]], "relaxed_in": "r²SCAN", "starting_structure": "a calculated one from the Alexandria database"}, "ground_state": {"method": "r²SCAN", "program": "dft", "energy_above_hull_meV_per_atom": 45, "magnetic_order": "none"}, "notes_on_the_results": {"notes": ["The second strongest line, at 94 cm⁻¹, is 95% as strong as the strongest, so a small error could make them change places.", "The Born charges, as means over directions and each element's atoms, are 2.47 for Ca, 6.24 for Ti and −2.84 for O. A line's dipole needn't follow from the mean Born charges, since their principal values run from −5.38 to −1.61 for O.", "The remaining notes are on the crystal's structure and ground state.", "Another structure of this formula, one from the Materials Project in space group Cmc2_1, lies 35 meV per atom below the crystal."]}, "run_times": {"this_property": ["r²SCAN DFPT Γ-point phonons, permittivity and Born charges with their ground state (12 atoms, 60 k-points, further k-points of its own for the field's response): 32 s on 16 vCPUs (Intel Xeon).", "r²SCAN DFPT Γ-point phonons with their ground state (12 atoms, 240 k-points): 40 s on 16 vCPUs (Intel Xeon).", "Together these used 19 vCPU-minutes."]}}